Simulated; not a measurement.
{"formula": "Co8Ge", "space_group": "I4/mmm", "property": "relaxed structure and formation energy", "method": {"name": "r²SCAN", "program": "dft", "known_error": "On magnetic metals in our tests, it missed measured formation enthalpies by 0.08 eV per atom and volumes by 2% on average. Its competing phases and elements may have used one too. Put on one zero, their energies agreed within 0.13 meV per atom in nine of ten, but about one magnetic run in fifty ended in another state."}, "notes": ["A learned potential took the relaxation's first steps, and DFT finished it. No distortion of lower symmetry was looked for, except any that an order of spins or orbitals brings, so the crystal may be unstable against one.", "The hull is built from a list of measured and predicted phases of these elements, in the same method. Most of those were relaxed by a learned potential and then loosely by DFT, which in a few left the potential's cell as it was.", "In our tests the cohesive energies of 22 transition metals missed by 0.4 eV per atom on average, and a compound carries its elements' errors in proportion.", "The states at the Fermi level are averaged over about 0.1 eV.", "A label such as Co1 counts that element's sites, in the structure's order.", "The formation energy is relative to ferromagnetic fcc Co (lower in r²SCAN than its usual form) and diamond Ge.", "Our list of phases has no other structure of this formula, so none was compared.", "r²SCAN puts the magnetic metals Cr, Fe and Co too low in energy beside many of their compounds, so one that has been made can seem unstable, most of all where that element is among its competing phases. In our tests, the formation energies of CoSb, Co₂P, Zr₂Co, HfCo₂, FeGe, FeSi and Cr₃Si lay about 0.1 to 0.2 eV per atom above measured ones, but those of Pt's alloys with Cr or Fe (CrPt₃, FePt, FePt₃ and Fe₃Pt) lay about as far below.", "r²SCAN can give a metal moments that are too large, or that the real one lacks, and can choose the wrong order."], "structure": {"cell": {"a": 7.517, "c": 3.553}, "sites": [["Co", "8h", 0.3284, 0.3284, 0], ["Co", "8i", 0.3391, 0, 0], ["Ge", "2a", 0, 0, 0]], "relaxed_in": "r²SCAN", "before_relaxation": {"source": "a calculated one from the Alexandria database", "space_group": "I4/mmm", "cell": {"a": 7.506, "c": 3.552}, "sites": [["Co", "8h", 0.3283, 0.3283, 0], ["Co", "8i", 0.3396, 0, 0], ["Ge", "2a", 0, 0, 0]]}}, "values": {"formation_energy_eV_per_atom": 0.025, "energy_above_hull_meV_per_atom": 48, "cohesive_energy_eV_per_atom": 4.61, "band_gap_eV": 0.0, "states_at_fermi_level_per_eV_per_atom": 0.63, "unenhanced_sommerfeld_coefficient_mJ_per_K2_per_mol_of_atoms": 1.48, "density_g_per_cm3": 9.0, "volume_Å3_per_atom": 11.15, "magnetic_order": "ferromagnetic", "kind_of_order_is_decided_in_this_method": true, "net_moment_μB_per_formula_unit": 14.23, "dimensions_of_bonding": 3, "is_polar": false, "nearest_neighbours_Å": {"Co–Co": 2.42, "Co–Ge": 2.55}, "neighbours": {"Co1": "10 Co at 2.44 to 2.58 Å and 2 Ge at 2.55 Å [cuboctahedron]", "Co2": "11 Co (1 at 2.42, 6 at 2.47 and 4 at 2.53 Å) and 1 Ge at 2.55 Å [cuboctahedron]", "Ge": "12 Co at 2.55 Å [cuboctahedron]"}, "shortest_distances_of_other_pairs_Å": {"Ge–Ge": 3.55}, "lowest_mixture_of_other_formulas": [{"formula": "Co", "share_of_atoms": 0.778}, {"formula": "CoGe", "space_group": "Pnma", "share_of_atoms": 0.222, "formation_energy_eV_per_atom": -0.104, "structure_is_by_analogy": true}], "energy_above_that_mixture_meV_per_atom": 48}, "notes_on_the_results": {"notes": ["The relaxed crystal is itself among the listed phases, one from Alexandria."]}, "run_times": {"relaxation_and_ground_state": ["The learned potential PET-OMat, first guess at the structure, which DFT may not use (9 atoms): 8 s on 4 vCPUs (Intel Xeon).", "r²SCAN single point, 6 runs (9 atoms): from 8 s (81 k-points, spin-polarised) to 42 s (648 k-points, spin-polarised, light settings) on 4 vCPUs, summing to 2.6 min.", "r²SCAN single point, 11 runs (spin-polarised): from 11 s (9 atoms, 648 k-points, light settings) to 54 s (36 atoms, 250 k-points) on 16 vCPUs (AMD EPYC), summing to 3.9 min.", "r²SCAN relaxation, 8 runs (spin-polarised): from 14 s (9 atoms, 375 k-points, 6 steps) to 49 s (36 atoms, 96 k-points, 6 steps) on 16 vCPUs (AMD EPYC), summing to 3.2 min.", "r²SCAN single point with band energies (9 atoms, 1,029 k-points, bands at 229 k-points, spin-polarised): 19 s on 16 vCPUs (AMD EPYC).", "Together these used 2.2 vCPU-hours."]}}